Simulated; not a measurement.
{"formula": "YBiS3", "space_group": "P2_1/m", "property": "Seebeck coefficient against doping and temperature", "of": {"carriers": "holes"}, "method": {"name": "Boltzmann equation at a constant relaxation time, on r²SCAN's bands with spin–orbit coupling and without rVV10", "program": "The DFT code and BoltzTraP2 26.3.1", "known_error": "In our only tests with gaps over 1 eV in r²SCAN, on three oxides and TiCoSb, whose gaps reach 2.2 eV, it fell short of all 14 measured coefficients, typically by a third. Our checks add no k-points between the lines that a note describes, so a value can occasionally be off by several times what they show, above all where many bands cross near an edge, as in a supercell."}, "notes": ["Each mass is that of one parabolic band with as many holes and the same conductivity or Seebeck coefficient.", "The values without an axis are for grains of all orientations side by side. In so low a symmetry the axes are the conductivity's principal ones, which are found anew at each doping and temperature.", "While one sign of carrier conducts, the coefficient depends on how the relaxation time changes with energy, and not on its length. The second set of values has scattering in proportion to the density of states, which in doped crystals missed measurements by more, nearly always falling short, and sometimes had the wrong sign.", "The highest power factor is sought among the dopings of 10¹⁷ to 10²¹ per cm³ that give the coefficient the carriers' own sign, and leave the Fermi level within 0.5 eV of the gap.", "Doping only moves the Fermi level in the static crystal's bands, which is crude at 10²¹ per cm³. Phonon drag and polarons are left out, and whether the crystal can be so doped or so heated isn't calculated.", "The remaining notes are on the crystal's structure and ground state.", "Without spin–orbit coupling, the gap in r²SCAN+rVV10 of a compound of Pb, Bi or Po can be far wider than the real one, as it is in PbTe and Bi₂Te₃.", "With spin–orbit coupling a gap in r²SCAN+rVV10 is usually too narrow, so it needn't be nearer the real one than the gap without."], "values": {"net_doping_per_cm3": [1e+18, 1e+19, 1e+20, 1e+21], "seebeck_coefficient_microvolt_per_K": {"300 K": [484, 287, 110, 32], "600 K": [572, 374, 188, 67], "900 K": [637, 439, 249, 109]}, "seebeck_coefficient_with_scattering_by_density_of_states_microvolt_per_K": {"300 K": [449, 252, 70, -8], "600 K": [517, 319, 126, -5], "900 K": [565, 367, 172, 20]}, "seebeck_coefficient_by_axis_microvolt_per_K": {"best conducting": {"300 K": [477, 280, 102, 55], "600 K": [556, 358, 169, 98], "900 K": [610, 413, 220, 135]}, "second": {"300 K": [476, 279, 99, 7], "600 K": [556, 358, 241, 30], "900 K": [693, 496, 302, 74]}, "third": {"300 K": [525, 327, 144, 28], "600 K": [628, 431, 170, 64], "900 K": [621, 423, 233, 110]}}, "conductivity_over_relaxation_time_1e18_per_ohm_m_s": {"300 K": [0.037, 0.37, 3.4, 17], "600 K": [0.031, 0.31, 2.8, 16], "900 K": [0.024, 0.24, 2.3, 15]}, "conductivity_over_relaxation_time_by_axis_1e18_per_ohm_m_s": {"best conducting": {"300 K": [0.065, 0.64, 5.7, 23], "600 K": [0.05, 0.49, 4.4, 22], "900 K": [0.035, 0.35, 3.2, 20]}, "second": {"300 K": [0.029, 0.29, 2.5, 20], "600 K": [0.022, 0.22, 2.2, 18], "900 K": [0.021, 0.21, 2.1, 16]}, "third": {"300 K": [0.017, 0.17, 2.0, 8.8], "600 K": [0.02, 0.2, 1.9, 8.6], "900 K": [0.016, 0.16, 1.5, 8.4]}}, "undoped_seebeck_coefficient_microvolt_per_K": {"900 K": 46}, "undoped_seebeck_coefficient_with_scattering_by_density_of_states_microvolt_per_K": {"900 K": 426}, "undoped_seebeck_coefficient_by_axis_microvolt_per_K": {"best conducting": {"900 K": -406}, "second": {"900 K": 350}, "third": {"900 K": 904}}, "undoped_conductivity_over_relaxation_time_1e18_per_ohm_m_s": {"900 K": 0.0007}, "undoped_conductivity_over_relaxation_time_by_axis_1e18_per_ohm_m_s": {"best conducting": {"900 K": 0.001}, "second": {"900 K": 0.0008}, "third": {"900 K": 0.00026}}, "undoped_carriers_of_each_sign_per_cm3": {"900 K": 1.6e+16}, "fermi_level_below_the_valence_band_top_eV": {"300 K": [-0.09, -0.02, 0.07, 0.27], "600 K": [-0.23, -0.11, 0.03, 0.25], "900 K": [-0.4, -0.22, -0.03, 0.22]}, "conductivity_mass_in_electron_masses": {"300 K": [0.76, 0.77, 0.83, 1.6], "600 K": [0.92, 0.92, 1.0, 1.8], "900 K": [1.2, 1.2, 1.2, 1.9]}, "seebeck_mass_in_electron_masses": {"300 K": [0.93, 0.92, 0.87, 1.1], "600 K": [0.92, 0.92, 0.93, 1.1], "900 K": [1.0, 1.0, 1.0, 1.3]}, "highest_power_factor_over_relaxation_time_1e10_W_per_m_K2_s": {"300 K": 4.4, "600 K": 10, "900 K": 18}, "doping_at_that_power_factor_per_cm3": {"300 K": 5e+19, "600 K": 2e+20, "900 K": 5e+20}, "seebeck_coefficient_at_that_power_factor_microvolt_per_K": {"300 K": 154, "600 K": 153, "900 K": 140}, "gap_of_these_bands_eV": 1.52}, "structure": {"cell": {"a": 7.118, "b": 3.995, "c": 9.071, "beta": 90.48}, "sites": [["Y", "2e", 0.0751, 0.25, 0.1959], ["Bi", "2e", 0.4149, 0.25, 0.8017], ["S", "2e", 0.096, 0.25, 0.6577], ["S", "2e", 0.4174, 0.25, 0.3399], ["S", "2e", 0.7824, 0.25, 0.9899]], "relaxed_in": "r²SCAN+rVV10", "starting_structure": "a calculated one from the Alexandria database"}, "ground_state": {"method": "r²SCAN+rVV10", "program": "dft", "energy_above_hull_meV_per_atom": 53, "magnetic_order": "none"}, "notes_on_the_results": {"notes": ["The bands have a gap of 1.52 eV, against a gap of 1.85 eV without spin–orbit coupling.", "Within 0.3 eV of their top, the valence bands have maxima at the zone-boundary point k = (0.5, 0, 0) (one valley). Here k is in the reciprocal axes of the conventional cell. Valleys with a barrier of under 15 meV between them count as one. Where two bands cross, the interpolation can make the crossing look like a valley.", "The sums count the calculated bands' states within 1.2 eV of the band edges, with BoltzTraP2's limit on the Fermi function's argument (fd._FD_XMAX) set to 60. For the second set, our script finds the mean squared velocity at each energy in bins of 0.005 meV, on up to eight randomly shifted k-meshes.", "BoltzTraP2 interpolated the bands from 881 k-points that symmetry leaves distinct, and misses further points near the edges by about 1 meV. The crystal's lattice planes lie up to 9.1 Å apart, so each k-point near a band edge was put on a line of 12 across the zone, at right angles to those planes. As a check, the sums were repeated with lines of half as many, and with a Fourier series that is smoother from one line to the next, each time with other random shifts. That changes the given tables of Seebeck coefficients and conductivities by 1% or less, with a coefficient's size taken as at least 86 μV/K and at most 500.", "The undoped values hang on the gap, and the coefficient above all on the assumption that electrons and holes have the same relaxation time. At 900 K they hold only for a perfect crystal, since a real one's defects can outnumber so few carriers. At 300 and 600 K so few carriers cross the gap that they aren't given."]}, "run_times": {"this_property": ["r²SCAN single point, 2 runs (10 atoms): 6 s (40 k-points) and 15 s (144 k-points) on 4 vCPUs (AMD EPYC).", "r²SCAN single point with band energies (10 atoms, 40 k-points, bands at 96 k-points): 7 s on 16 vCPUs (AMD EPYC).", "r²SCAN single point with band energies (10 atoms, 40 k-points, bands at 27 k-points): 10 s on 4 vCPUs (AMD EPYC).", "r²SCAN+SOC single point with band energies, 4 runs (10 atoms, 40 k-points): from 8 s (bands at 29 k-points) to 59 s (bands at 241 k-points) on 16 vCPUs, summing to 99 s.", "r²SCAN+SOC single point with band energies, 2 runs (10 atoms, 40 k-points): 79 s (bands at 232 k-points) and 81 s (bands at 231 k-points) on 16 vCPUs (Intel Xeon).", "BoltzTraP2, band interpolation and Boltzmann transport, 3 runs (10 atoms, 8 bands): from 18 s to 34 s (both of those: 881 irreducible k-points) on 4 vCPUs (AMD EPYC), summing to 82 s.", "BoltzTraP2, band interpolation and search for valleys (10 atoms, 8 bands, 424 irreducible k-points): 12 s on 4 vCPUs (AMD EPYC).", "Together these used 79 vCPU-minutes."]}}